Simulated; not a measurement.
{"formula": "Li2GaBS4", "space_group": "I-4", "property": "electric field gradients and quadrupole couplings", "method": {"name": "r²SCAN", "program": "dft", "known_error": "In our tests on 74 crystals, 83 quadrupole couplings of various elements lay typically 10% from the measured ones, and within 25% four times in five, though small ones can be far off."}, "notes": ["The gradients are for atoms at rest. Vzz is the tensor's principal value of largest size. A coupling is the size of eQVzz/h, for the isotope's tabulated quadrupole moment Q (Stone, IAEA, INDC(NDS)-0833, 2021). A site's number counts its element's sites in the structure's order.", "The remaining notes are on the crystal's structure and ground state.", "The gap in r²SCAN is typically 20 to 30% too narrow, by our tests."], "caution": "Some of these results are doubtful; see the notes after them.", "structure": {"cell": {"a": 5.475, "c": 9.297}, "sites": [["Li", "2a", 0, 0, 0], ["Li", "2c", 0, 0.5, 0.25], ["Ga", "2b", 0, 0, 0.5], ["B", "2d", 0, 0.5, 0.75], ["S", "8g", 0.2021, 0.283, 0.6356]], "relaxed_in": "r²SCAN", "starting_structure": "a calculated one from the Alexandria database"}, "values": {"sites": {"Li1": {"Vzz_1e21_V_per_m2": 0.062, "asymmetry": 0.0, "isotope": "7Li", "quadrupole_coupling_size_MHz": 0.06, "highest_NQR_line_MHz": 0.03}, "Li2": {"Vzz_1e21_V_per_m2": 0.181, "asymmetry": 0.0, "isotope": "7Li", "quadrupole_coupling_size_MHz": 0.175, "highest_NQR_line_MHz": 0.088}, "Ga": {"Vzz_1e21_V_per_m2": 0.53, "asymmetry": 0.0, "Vzz_axis": "along c", "isotope": "69Ga", "quadrupole_coupling_size_MHz": 2.21, "highest_NQR_line_MHz": 1.1}, "B": {"Vzz_1e21_V_per_m2": 0.067, "asymmetry": 0.0, "isotope": "11B", "quadrupole_coupling_size_MHz": 0.065, "highest_NQR_line_MHz": 0.033}, "S": {"Vzz_1e21_V_per_m2": 11.9, "asymmetry": 0.96, "isotope": "33S", "quadrupole_coupling_size_MHz": 19.9, "highest_NQR_line_MHz": 11.4}}}, "ground_state": {"method": "r²SCAN", "program": "dft", "energy_above_hull_meV_per_atom": 16, "magnetic_order": "none"}, "notes_on_the_results": {"notes": ["By Löwdin's projections, Ga's p orbital along the axis of Vzz holds 0.57 electrons, and the two across it 0.58 each on average. These counts move charge from anions to cations, so they compare only between sites with like neighbours, and to about 0.03 electron. In our tests an imbalance of under 0.2 electron followed the gradient poorly.", "Where the asymmetry is near 1, Vzz's sign and axis say little."]}, "run_times": {"this_property": ["r²SCAN single point with electric field gradients (8 atoms, 256 k-points): 10 s on 4 vCPUs (Intel Xeon).", "r²SCAN single point (8 atoms, 256 k-points): 11 s on 4 vCPUs (Intel Xeon).", "Together these used 84 vCPU-seconds."]}}